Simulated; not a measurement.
{"subject": "Segregation of N as an interstitial to the (112)[1-10] symmetric tilt boundary of CuAl2 (θ phase)", "series": ["Guests as interstitials at the (112)[1-10] symmetric tilt boundary of CuAl2 (θ phase), in which the guest changes", "N as an interstitial at the grain boundaries of CuAl2 (θ phase), in which the boundary changes"], "method": "Plane-wave PAW r²SCAN, at a cutoff of 510 eV, with no spin–orbit coupling, zero-point energy or entropy. The periodic cell has 138 sites and one guest for every 0.83 nm² of the boundary, 9.8 Å from its images. Its size is fixed, and its second boundary, whose atoms are held, is 12.1 Å away. The learned potential PET-MAD proposed forms at the boundary from 66 starts. r²SCAN relaxed 8 of those forms, mostly the likeliest to be lowest. The perfect crystal, in a cell of 96 sites, was searched likewise. The potential also started the guest on the host's sites, with that atom pushed into a hole or onto the face, and in further holes. Forms that DFT found lower from those are included. Throughout, the perfect crystal included, the guest is an added atom. It may prefer another sort of site, which isn't compared here. A guest beside a vacancy wasn't tried, and a large one may lie lower there. Relaxations ran to 0.015 eV/Å, looser than the program's default, on 6 k-points with a Gaussian smearing of 0.25 eV. Each energy is a single point on 31 k-points, at a smearing of 0.15 eV, with a search for lower electronic states, extrapolated to no smearing. In those the program solves a few k-points and interpolates to the rest, which isn't its default, and the search's trials take a coarser mesh. The other cells' meshes are about as dense. The other methods are such single points on r²SCAN's lowest structures, scaled to their own volume of CuAl2: PBEsol (480 eV, lengths × 1.0011) and RPBE (480 eV, lengths × 1.0199). Neighbours are an element's atoms up to 1.25 times as far as its nearest. A Bader charge is left out where the program warned that the basins are ill-defined. A segregation energy is a form's energy less that of the guest's lowest form in the perfect crystal, so a negative one means that the boundary binds it. Whether the guest would dissolve or precipitate isn't tested.", "known_errors": "In our tests on 6 cases in conducting compounds, twice the area moved the lowest segregation energy by 0.03 eV on average (3% of the mean size, and at most 0.05 eV), and the change in the work of separation by 0.02 eV on average (2% of the mean size, and at most 0.03 eV). Harder searches on other potentials found a form over 0.05 eV lower, in the bulk or at the boundary, in 1 of 20 random cases, and on the faces in 1 of 20. The wider cells were of NiAl, RuAl and TiN, the searches were in those, ZrN and TaN, and neither had a silicide or an antisite. An added guest in a conducting compound has many forms. ", "lab_check": "Too few measurements could be compared to pass or fail our segregation energies in conducting compounds. Against the only one, a loosely measured free energy in NiAl, r²SCAN bound the guest too strongly, by 438% of the measured size.", "clean_boundary": {"method": "r²SCAN", "crystal": "θ phase", "disorientation_deg": 59.03, "energy_J_m2": 0.232, "excess_volume_A": 0.06, "work_of_separation_J_m2": 2.27, "roomiest_hole_radius_A": 2.33, "roomiest_hole_radius_in_the_bulk_A": 1.85, "repeat_in_coincidence_cells": 2, "found_by": "A search of 14,672 trials on interatomic potentials, ranked by the learned PET-MAD, varied the grains' slide, the boundary's number of atoms and its repeat, at the crystal's composition. r²SCAN relaxed the lowest candidates, and this is the lowest of those that ended soundly, or the simplest that ties with it."}, "doubts": ["Some of these results are doubtful; see the notes after them."], "in_the_perfect_crystal": [{"form": "interstitial", "r²SCAN": {"nearest_site_of_the_clean_cell_A": 1.8, "guest_to_neighbours_A": {"Al": [1.89, 1.89, 1.89, 1.89]}, "guest_Voronoi_volume_A3": 10.2, "largest_move_of_the_host_A": 0.15}}], "at_the_boundary": [{"form": "near a site of Cu, whose atom it has pushed into a hole, 0.9 Å from the plane", "such_places_per_nm2": 1.21, "r²SCAN": {"site_without_the_guest": {"neighbours": "7 Al at a mean 2.59 Å and 2 Cu at a mean 2.60 Å", "Voronoi_volume_A3": 13.8}, "guest_to_the_pushed_atom_A": 4.64, "guest_off_that_site_A": 1.45, "guest_to_neighbours_A": {"Al": [1.84, 1.87, 1.89, 1.9]}, "guest_Voronoi_volume_A3": 10.7, "largest_move_of_the_host_but_for_the_pushed_atom_A": 0.87, "guest_Bader_charge_e": -2.59, "segregation_energy_eV": -0.07}}, {"form": "interstitial, 1.0 Å from the plane", "such_places_per_nm2": 1.21, "r²SCAN": {"nearest_site_of_the_clean_cell_A": 1.59, "guest_to_neighbours_A": {"Al": [1.84, 1.87, 1.9, 1.95]}, "guest_Voronoi_volume_A3": 10.5, "largest_move_of_the_host_A": 0.74, "guest_Bader_charge_e": -2.56, "segregation_energy_eV": 0.06}}, {"form": "interstitial, 2.9 Å from the plane", "such_places_per_nm2": 1.21, "r²SCAN": {"nearest_site_of_the_clean_cell_A": 1.69, "guest_to_neighbours_A": {"Al": [1.85, 1.86, 1.89, 1.9]}, "guest_Voronoi_volume_A3": 9.9, "largest_move_of_the_host_A": 0.18, "segregation_energy_eV": 0.32}}, {"form": "interstitial, 1.1 Å from the plane", "such_places_per_nm2": 1.21, "r²SCAN": {"nearest_site_of_the_clean_cell_A": 1.48, "guest_to_neighbours_A": {"Al": [1.82, 1.83, 1.87, 1.96]}, "guest_Voronoi_volume_A3": 10.2, "largest_move_of_the_host_A": 0.66, "guest_Bader_charge_e": -2.57, "segregation_energy_eV": 0.32}}, {"form": "interstitial, 1.4 Å from the plane", "such_places_per_nm2": 1.21, "r²SCAN": {"nearest_site_of_the_clean_cell_A": 1.42, "guest_to_neighbours_A": {"Al": [1.82, 1.85, 1.86, 1.95]}, "guest_Voronoi_volume_A3": 10.3, "largest_move_of_the_host_A": 0.84, "guest_Bader_charge_e": -2.57, "segregation_energy_eV": 0.46}}, {"form": "interstitial, on the plane", "such_places_per_nm2": 1.21, "r²SCAN": {"nearest_site_of_the_clean_cell_A": 1.58, "guest_to_neighbours_A": {"Al": [1.85, 1.86, 1.92, 1.95]}, "guest_Voronoi_volume_A3": 11.0, "largest_move_of_the_host_A": 0.45, "guest_Bader_charge_e": -2.57, "segregation_energy_eV": 0.47}}], "lowest_form": {"segregation_energy_eV": {"r²SCAN": -0.07, "PBEsol": -0.13, "RPBE": -0.13}, "agreement": "The methods agree on the sign. In r²SCAN, PBEsol and RPBE the boundary binds the guest. They span 0.06 eV, or 46% of the largest."}, "cohesion": {"method": "The cell is parted at the weakest cut that was found for the clean boundary (others may be as weak) by 13 Å of vacuum, with a dipole correction, and relaxed. The change in the work of separation is the guest's energy on the faces less that in its lowest form at the boundary (Rice and Wang's measure), so a positive one strengthens it and a negative one embrittles it. This is ideal brittle parting, with no plasticity, and it matters only as far as the guest gathers there. r²SCAN relaxed 3 of the potential's forms on the faces.", "lab_check": "Too few measurements could be compared to pass or fail our changes to cohesion in conducting compounds. r²SCAN had the right sign for 0 of 2 guests that mechanical tests find to strengthen NiAl's boundaries, or for 2 of 2 with the guest left where the cut finds it. No other compound was checked.", "doubts": ["Some of these results are doubtful; see the notes after them."], "with_the_guest_in_its_lowest_form_on_or_just_under_either_face": {"form": "added, 0.8 Å beneath the outermost plane of a face that ends in Al, though open to the vacuum", "r²SCAN": {"guest_to_neighbours_A": {"Al": [1.84, 1.86, 1.95, 1.99]}, "largest_move_of_the_host_A": 0.79, "guest_Bader_charge_e": -2.58, "change_in_work_function_eV": -0.11, "segregation_energy_eV": -0.05}, "change_in_work_of_separation_eV_per_guest": {"r²SCAN": 0.02, "PBEsol": -0.02, "RPBE": 0.01}, "at_this_coverage": {"r²SCAN": {"J_m2": 0.0, "percent_of_the_clean_work": 0.2}}, "agreement": "In r²SCAN, PBEsol and RPBE the value is within 0.05 eV of zero."}, "with_the_guest_left_where_that_cut_finds_it": {"form": "added, 0.6 Å beneath the outermost plane of a face, though open to the vacuum, near a site of Al, whose atom it has pushed out", "r²SCAN": {"site_without_the_guest": {"neighbours": "5 Al at a mean 2.65 Å and 2 Cu at a mean 2.82 Å"}, "guest_to_the_pushed_atom_A": 4.48, "guest_off_that_site_A": 1.37, "guest_to_neighbours_A": {"Al": [1.86, 1.87, 1.94, 1.94]}, "largest_move_of_the_host_but_for_the_pushed_atom_A": 1.85, "change_in_work_function_eV": 0.01, "segregation_energy_eV": 0.5}, "change_in_work_of_separation_eV_per_guest": {"r²SCAN": 0.57, "PBEsol": 0.41, "RPBE": 0.46}, "at_this_coverage": {"r²SCAN": {"J_m2": 0.11, "percent_of_the_clean_work": 4.9}}, "agreement": "The methods agree on the sign. In r²SCAN, PBEsol and RPBE it raises the work of this parting, which isn't the easiest. They span 0.16 eV, or 28% of the largest."}, "notes_on_the_results": {"doubts": ["In a form that counts on the faces, the pushed Al atom lies 4.5 Å from the guest. So they're nearly two separate defects, which may gain more by parting further than was allowed.", "Relaxed again without the guest, the host of the form that the cut leaves ends in another form, 0.58 eV below the clean parted cell in r²SCAN. The guest's energies there count from that host. If it takes that form only once the guest has gone, they're too high by as much.", "A form that counts on the faces moves three or more of the host's atoms by over 0.6 Å in this narrow cell, so its energy may depend on the coverage. ", "So its faces are metastable, and the value of a guest that disturbs them is unsure by up to about 0.7 eV."]}}, "structure": {"about": "The lowest form at the boundary, relaxed in r²SCAN, in Å, from the guest outwards. The boundary is normal to z.", "cell": [[8.487, 4.875, 0.0], [0.0, 9.75, 0.0], [0.0, 0.0, 24.134]], "atoms": "N 0.00 0.00 0.00; Al 0.35 1.78 -0.27; Al 1.14 -0.94 -1.14; Al 0.23 -1.10 1.52; Al -1.86 0.13 0.40; Cu -2.03 -2.34 0.72; Al -0.62 0.17 -3.15; Al 3.06 0.26 1.05; Cu 2.38 -2.27 0.57; Cu -1.97 2.61 0.66; Al -1.22 1.41 2.86; Al -1.96 2.22 -1.77; Al 0.25 -3.52 0.16; Cu -1.95 -1.02 2.79; Al 1.48 1.42 2.92; Al 2.40 1.34 -2.32; Cu 2.48 2.64 0.64; Al -1.78 -2.81 -1.63; Cu 0.24 -2.27 -2.94; Cu 0.25 2.58 -2.79; Cu 2.28 -1.11 2.86; Al 0.18 3.82 1.53; Cu -3.90 1.28 -0.55; Al -3.96 -1.21 -0.63; Cu -0.84 4.24 -0.86; Al 4.16 -1.20 -0.82; Al -3.30 0.12 -2.94; Al 0.15 -1.12 4.29; Al 1.58 4.03 -1.19; Al 2.35 -1.03 -3.68; Al 2.37 -3.38 -2.09; Al -1.20 -3.48 2.87; Al 1.48 -3.49 2.88; Al -4.05 -2.34 2.24; Al -4.05 2.53 2.08; Cu 0.27 -1.10 -5.10; Cu 2.31 3.79 2.88; Cu -1.96 0.13 4.95; Al -1.86 -2.37 -4.40; Al 1.02 1.35 -5.06; Al -4.07 0.24 3.54; Cu -3.96 -2.32 -2.87; Cu 2.29 0.11 4.95; Al -1.86 2.51 -4.47; Al -2.58 -4.74 0.88; Cu -4.08 -3.61 -0.72; Cu -4.04 2.54 -2.95; Al -0.46 -4.68 -3.12; Al 0.15 3.75 4.31; Al 0.16 1.39 5.59; Al 2.39 3.89 -3.71; Al 2.99 5.11 0.96; Al -1.86 0.15 -5.74; Al -2.71 -2.28 4.93; Al -2.72 2.57 4.97; Al 3.06 -2.32 4.94; Al 1.05 -3.51 -5.07; Cu 0.27 3.75 -5.05; Al 3.06 2.55 4.95; Al 3.73 1.33 -5.00; Al -3.23 -4.78 -2.96; Cu -3.98 -1.13 -5.02; Al 0.16 -3.47 5.59; Cu -1.97 -5.97 2.90; Al 2.38 -1.18 -6.50; Cu -1.97 -4.72 4.97; Al -4.08 -4.70 3.56; Cu 0.26 0.09 -7.19; Al -1.17 -1.10 7.04; Al 1.49 -1.16 7.01; Cu 2.29 5.00 4.95; Cu -1.95 1.37 7.05; Cu 2.28 1.33 7.02; Al -0.50 -2.35 -7.16; Al -4.07 0.08 6.36; Al -0.50 2.52 -7.15; Al -1.85 -4.72 -5.71; Al 2.38 3.67 -6.48; Al 1.48 3.71 6.99; Al -1.19 3.79 7.06; Cu -1.96 -3.51 7.06; Al -3.21 -2.37 -7.11; Cu -3.99 0.06 -7.11; Cu 2.27 -3.54 7.02; Al -3.22 2.50 -7.12; Al 2.37 1.35 -7.80; Al 0.17 1.17 8.37; Cu 0.26 4.96 -7.14; Al -1.87 -0.02 -8.56; Cu -4.00 -5.99 -5.04; Al 3.72 6.20 -5.04; Al -4.09 -4.80 6.37; Al -4.08 -2.27 7.68; Al 0.18 -3.59 8.39; Cu 0.24 1.28 -9.28; Al 1.05 -1.18 -9.25; Al 3.03 0.01 8.92; Al -2.67 0.16 9.07; Cu -3.98 -4.80 -7.11; Cu -1.94 -2.25 9.18; Cu -1.93 2.59 9.18; Cu 2.35 -2.39 9.23; Cu 2.35 2.46 9.28; Cu 0.28 -3.58 -9.22; Al 1.04 3.66 -9.22; Al 3.72 -1.22 -9.18; Al -1.86 -4.90 -8.54; Cu -3.98 1.25 -9.20; Al 0.14 -1.27 10.08; Al 2.39 6.21 -7.78; Al -1.87 -2.39 -9.94; Al -1.89 2.54 -9.93; Al 0.22 3.71 9.80; Al 3.69 3.65 -9.18; Al 2.99 4.85 8.91; Al -2.61 -4.68 9.16; Cu -3.99 -3.61 -9.18; Al 2.36 1.22 -10.60; Al 1.05 1.09 10.90; Al -0.53 -0.09 -11.22; Al -4.08 -7.14 7.68; Al -3.98 -1.72 10.45; Al -1.95 1.45 11.36; Al 1.25 -3.78 10.93; Al -3.28 -0.12 -11.16; Cu 0.23 -2.43 -11.45; Cu 3.48 0.85 11.15; Cu 0.12 2.48 -11.47; Al -1.84 -3.17 11.42; Al -0.39 -4.86 -11.16; Al 2.32 -1.21 -11.95; Cu -3.97 2.42 -11.36; Cu -3.98 -2.45 -11.36; Al 2.41 5.99 -10.62; Al -3.37 -4.90 -11.18; Al 2.29 3.58 11.99; Cu -1.82 -5.86 11.34; Cu 3.76 5.63 11.06; Al -4.07 -6.54 10.45"}, "notes_on_the_results": {"doubts": ["In a form that counts at the boundary, the pushed Cu atom lies 4.6 Å from the guest. So they're nearly two separate defects, which may gain more by parting further than was allowed."]}, "run_times": ["relaxations with the learned potential PET-MAD, which propose the guest's sites, 4 runs (96 to 138 atoms): 116 to 403 s each on 16 vCPUs (AMD EPYC).", "r²SCAN relaxation, 28 runs (96 to 139 atoms): 94 to 847 s each on 8 vCPUs (AMD EPYC, Intel Xeon).", "r²SCAN single point, with a search for lower electronic states, in the DFT code, 2 runs (96 to 97 atoms): 359 to 443 s each on 8 vCPUs (AMD EPYC).", "PBEsol stresses of the perfect crystal, for its lattice, in the DFT code (6 atoms): 51 s on 16 vCPUs (AMD EPYC).", "PBEsol single point, with a search for lower electronic states, in the DFT code, 2 runs (96 to 97 atoms): 176 to 186 s each on 8 vCPUs (AMD EPYC, Intel Xeon).", "RPBE stresses of the perfect crystal, for its lattice, in the DFT code (6 atoms): 49 s on 16 vCPUs (AMD EPYC).", "RPBE single point, with a search for lower electronic states, in the DFT code, 2 runs (96 to 97 atoms): 215 to 235 s each on 8 vCPUs (AMD EPYC).", "r²SCAN single point, with a search for lower electronic states, in the DFT code, 6 runs (138 to 139 atoms): 473 to 574 s each on 16 vCPUs (AMD EPYC, Intel Xeon).", "r²SCAN single point, with a search for lower electronic states, in the DFT code, 4 runs (138 to 139 atoms): 32 to 57 s each on one H100.", "PBEsol single point, with a search for lower electronic states, in the DFT code, 4 runs (138 to 139 atoms): 22 to 31 s each on one H100.", "PBEsol single point, with a search for lower electronic states, in the DFT code, 2 runs (138 atoms): 17 to 33 s each on one H200.", "RPBE single point, with a search for lower electronic states, in the DFT code, 4 runs (138 to 139 atoms): 23 to 27 s each on one H100.", "RPBE single point, with a search for lower electronic states, in the DFT code, 2 runs (138 atoms): 21 to 26 s each on one H200.", "r²SCAN single point, with a search for lower electronic states, in the DFT code (138 atoms): 57 s on one H200."]}